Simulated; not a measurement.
{"formula": "PbZnTi2O6", "space_group": "C2/c", "property": "band gap", "method": {"name": "HSE06, without phonons or spin–orbit coupling, but for the values that name the coupling", "program": "dft", "known_error": "In our tests on 25 oxides of early transition metals to which it gave 2 to 4 eV, HSE06 missed the measured gap, mostly an edge of absorption, by 0.4 eV on average, and was usually too wide."}, "notes": ["HSE06's band edges were sought on its k-mesh, at points where the ground state's bands lie at or near their edges, and where its own levels pointed to a narrower gap. So a place that symmetry doesn't fix is usually taken from those bands, and is only rough.", "The change that spin–orbit coupling makes to the gap is from HSE06 made self-consistent with it.", "Coordinates of k are in the reciprocal axes of the conventional cell."], "values": {"band_gap_eV": 3.96, "gap_type": "indirect", "valence_top_at": "Γ", "conduction_bottom_at": "near k = (0.8, 0, −0.17)", "least_direct_gap_eV": 4.09, "least_direct_gap_at": "near k = (0.65, 0, −0.12)", "band_gap_with_spin_orbit_eV": 3.83, "least_direct_gap_with_spin_orbit_eV": 3.93}, "structure": {"cell": {"a": 9.214, "b": 11.103, "c": 6.312, "beta": 114.51}, "sites": [["Pb", "4e", 0, 0.1007, 0.25], ["Zn", "4e", 0, 0.7979, 0.25], ["Ti", "8f", 0.1428, 0.4229, 0.1679], ["O", "8f", 0.0984, 0.2764, 0.0496], ["O", "8f", 0.1157, 0.4554, 0.4501], ["O", "8f", 0.1368, 0.0766, 0.6924]], "relaxed_in": "r²SCAN", "starting_structure": "a calculated one from the Alexandria database"}, "ground_state": {"method": "r²SCAN", "program": "dft", "energy_above_hull_meV_per_atom": 70, "band_gap_eV": 3.01, "band_gap_with_spin_orbit_eV": 2.93, "magnetic_order": "none"}, "run_times": {"this_property": ["HSE06 single point with band energies, 2 runs (20 atoms): 20 s (12 k-points, bands at 2 k-points) and 35 s (3×3×3 k-mesh, bands at 8 k-points) on 16 vCPUs (Intel Xeon).", "HSE06+SOC single point with band energies (20 atoms, 12 k-points, bands at 2 k-points): 1.7 min on 16 vCPUs (Intel Xeon).", "Together these used 42 vCPU-minutes."]}}